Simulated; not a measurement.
{"property": "migration barrier, by several methods", "host": "ZnS", "host_structure": "zinc-blende", "defect": "interstitial N", "charge": 1, "unpaired_electrons": 2, "definition": "The highest point of the lowest path that was found on which the guest can travel without end in at least one direction, counted from the defect's lowest form (a form is a relaxed local minimum), at a fixed charge and spin. As for diffusion in equilibrium, the path needn't pass through that form, though a guest that starts there has to get out of it first. The guest may take a host atom's site while that atom stays beside it (within 3.3 Å for the lowest form, unless the path has a lower one, and about 4.7 Å on the way, or 0.3 Å more in the larger cell). It leaves out the energy to form the defect, and any trapping at others. That path is r²SCAN's, for travel in all three dimensions. A rough first look in r²SCAN tried the charges +3, +1, 0 and −1. This one was taken as the lowest of those over part of the gap. It needn't be the stable one at a given Fermi level.", "in_every_method": "The structures are r²SCAN's, in fixed supercells on the host's r²SCAN lattice, and the other methods' values are at those. A method shares the doubts of those that it builds on. There is no zero-point, thermal or spin–orbit term, and the two functionals have no added dispersion term. The number of unpaired electrons is held. A charged cell has a uniform background, and no correction, which would nearly cancel in a barrier.", "check_against_measurements": "Only the two functionals were set against measurements of anything like this defect. The search can miss a lower form or path, which no later method would mend, and a measured barrier can include trapping or be along a harder direction.", "methods": [{"method": "r²SCAN", "program": "dft", "how": "Plane-wave PAW DFT, on the host's r²SCAN lattice, with the supercell fixed and all atoms free. Forms were relaxed from many starts and joined by climbing-image elastic bands, in r²SCAN at 420 eV, in 64 sites with 2×2×2 k-points. The search then went on from its low forms and hops in 216 sites with one mean-value k-point. In all it took 145 relaxations and 110 bands in r²SCAN. r²SCAN's barrier is from single points on the deciding structures, at 520 eV with 2×2×2 k-points. Those runs were made earlier, and aren't among the times below.", "known_error": "It missed 10 loosely measured barriers of interstitials, most in nitrides, by 0.43 eV on average (at worst 1.15 too low).", "doubts": ["Some of these results are doubtful; see the notes after them."], "barrier_eV": 1.92, "notes_on_the_results": {"doubts": ["If the spin changes on the way, to 0 unpaired electrons, the barrier in r²SCAN could be as low as 1.32 eV. The crossing between the spins wasn't calculated.", "If the spin changes on the way, to 0 unpaired electrons, the barrier in HSE06 could be as low as 1.35 eV. The crossing between the spins wasn't calculated. That was in the earlier runs, in which HSE06 also relaxed the structures.", "In r²SCAN, in the smaller cell, this record's own spin lies at only 1.59 eV at the highest saddle of the path with 0 unpaired electrons. So the search may have missed a lower path that needs no change of spin, though that path wasn't followed in this spin, and could be higher elsewhere."]}}, {"method": "HSE06", "program": "dft", "how": "r²SCAN's value, plus the change from r²SCAN to HSE06 in self-consistent single points, in 64 sites at 520 eV with 2×2×2 k-points.", "known_error": "With its own structures it did about as well as r²SCAN on those.", "barrier_eV": 1.99}, {"method": "RPA+ on r²SCAN's orbitals", "program": "dft", "how": "r²SCAN's value, plus the change from r²SCAN to exact exchange with random-phase correlation and a local short-range correction, evaluated once on r²SCAN's orbitals. That is for the whole cell of 64 sites at 500 eV, without the cores' correlation, at the one k-point (½, ½, 0).", "known_error": "It wasn't checked on this sort of defect, and was no nearer than r²SCAN to other guests' measured barriers. Another k-point moved its change by up to 0.24 eV in a test with a small gap, and by 0.03 or less in four others.", "barrier_eV": 1.94, "each_run_with_its_scf": ["20.0 minutes on 32 vCPUs, with 23 GiB", "23.0 minutes on 32 vCPUs, with 23 GiB"]}, {"method": "RPA+ on HSE06's orbitals", "program": "dft", "how": "HSE06's value, plus the change from HSE06 to exact exchange with random-phase correlation and a local short-range correction, evaluated once on HSE06's orbitals. That is for the whole cell of 64 sites at 500 eV, without the cores' correlation, at the one k-point (½, ½, 0).", "known_error": "It wasn't checked on this sort of defect, and was no nearer than r²SCAN to other guests' measured barriers. Other k-points moved its change by up to 0.05 eV in five hops in Si and Ge.", "barrier_eV": 1.98, "each_run_with_its_scf": ["30.6 minutes on 32 vCPUs, with 32 GiB", "29.5 minutes on 32 vCPUs, with 32 GiB"]}, {"method": "CCSD(T) embedded in RPA+", "program": "dft", "how": "The value in RPA+ on HSE06's orbitals, plus the change when coupled cluster with singles, doubles and perturbative triples replaces it for 56 electrons on and around 1 N, 4 S and 2 Zn, in the same cell and at the same k-point. It keeps about 8 to 11 virtual natural orbitals for each occupied one, with an MP2 correction for more. The rest of the crystal stays in RPA+.", "known_error": "It wasn't checked on this sort of defect, and was no nearer than r²SCAN to other guests' measured barriers. A larger region or more virtual orbitals moved it by up to 0.03 eV in five simple closed-shell hops.", "barrier_eV": 2.03, "each_run_with_its_scf_and_rpa": ["44.8 minutes on 60 vCPUs, with 83 GiB", "44.1 minutes on 60 vCPUs, with 82 GiB"]}], "warnings_in_those_runs": {"correlation_precision": "With these settings, the correlated method runs partly below double precision."}, "structures": {"about": "r²SCAN's places in the smaller cell, in Å, of the atoms near the change, at the minimum and then at the saddle, where like atoms are paired by nearness. The saddle needn't lie beside the minimum, so the arrows needn't show a single hop, and an atom's periodic image may be nearer to the guest than the place that is shown. A star marks CCSD(T)'s region.", "unit_cell_ang": [[5.389, 0.0, 0.0], [0.0, 5.389, 0.0], [0.0, 0.0, 5.389]], "supercell_ang": [[0.0, -10.778, 0.0], [-10.778, 0.0, 0.0], [0.0, 0.0, -10.778]], "atoms": ["N* 0.00 0.00 0.00 → -1.35 -0.48 -0.30", "S* 0.01 1.57 0.01 → -0.02 0.85 0.20", "Zn* -1.38 -0.71 -1.38 → -1.35 -0.48 -2.21", "S* -2.74 -1.88 0.04 → -2.67 -1.80 0.20", "Zn* 1.38 -0.72 1.38 → 1.41 -0.54 1.45", "S* 0.04 -1.88 -2.74 → 0.12 -1.95 -2.93", "S* -2.62 0.84 -2.62 → -2.82 0.99 -2.93", "Zn -1.60 2.51 1.60 → -1.41 2.28 1.45", "Zn 1.60 2.51 -1.60 → 1.32 2.19 -1.36", "Zn -1.37 -3.21 1.38 → -1.29 -3.23 1.45", "Zn -4.06 -0.47 1.34 → -4.10 -0.42 1.45"]}, "run_times": ["r²SCAN single point, in the DFT code, 2 runs (65 atoms): 38 to 55 s each on 16 vCPUs (AMD EPYC, Intel Xeon).", "HSE06 single point, in the DFT code, 2 runs (65 atoms): 323 to 326 s each on 16 vCPUs (AMD EPYC).", "RPA+ single point on r²SCAN's orbitals, in the DFT code, 2 runs (65 atoms): 1,202 to 1,379 s each on 32 vCPUs (AMD EPYC).", "RPA+ single point on HSE06's orbitals, in the DFT code, 2 runs (65 atoms): 1,769 to 1,837 s each on 32 vCPUs (AMD EPYC).", "CCSD(T) within RPA+ single point on HSE06's orbitals, in the DFT code, 2 runs (65 atoms): 2,647 to 2,686 s each on 60 vCPUs (AMD EPYC)."]}